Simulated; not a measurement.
{"formula": "AgCd", "space_group": "Pm-3m", "property": "relaxed structure and formation energy", "method": {"name": "r²SCAN", "program": "dft", "known_error": "On alloys and other crystals with few anions or none in our tests, it missed measured formation enthalpies by 0.05 eV per atom and volumes by 1.5% on average. Its competing phases and elements may have used one too. Put on one zero, their energies agreed within 0.13 meV per atom in nine of ten, but about one magnetic run in fifty ended in another state."}, "notes": ["A learned potential took the relaxation's first steps, and DFT finished it. No distortion of lower symmetry was looked for, except any that an order of spins or orbitals brings, so the crystal may be unstable against one.", "The hull is built from a list of measured and predicted phases of these elements, in the same method. Most of those were relaxed by a learned potential and then loosely by DFT, which in a few left the potential's cell as it was.", "In our tests the cohesive energies of 22 transition metals missed by 0.4 eV per atom on average, and a compound carries its elements' errors in proportion.", "The states at the Fermi level are averaged over about 0.1 eV.", "The formation energy is relative to fcc Ag and hcp Cd."], "values": {"formation_energy_eV_per_atom": -0.065, "energy_above_hull_meV_per_atom": 0, "cohesive_energy_eV_per_atom": 2.03, "band_gap_eV": 0.0, "states_at_fermi_level_per_eV_per_atom": 0.25, "unenhanced_sommerfeld_coefficient_mJ_per_K2_per_mol_of_atoms": 0.59, "density_g_per_cm3": 9.78, "volume_Å3_per_atom": 18.71, "magnetic_order": "none", "dimensions_of_bonding": 3, "is_polar": false, "nearest_neighbours_Å": {"Ag–Cd": 2.9}, "neighbours": {"Ag": "8 Cd at 2.90 Å and 6 Ag at 3.34 Å", "Cd": "8 Ag at 2.90 Å and 6 Cd at 3.34 Å"}, "lowest_mixture_of_other_formulas": [{"formula": "Ag5Cd8", "space_group": "I-43m", "share_of_atoms": 0.52, "formation_energy_eV_per_atom": -0.064, "structure_is_from": "the Materials Project"}, {"formula": "Ag5Cd3", "space_group": "Cmmm", "share_of_atoms": 0.48, "formation_energy_eV_per_atom": -0.058, "structure_is_from": "Alexandria"}], "energy_above_that_mixture_meV_per_atom": -3}, "measured": ["Measured at an unlisted temperature: a = 3.330 Å (Wyckoff, Crystal Structures, volume 1, 1963; COD 9008796). The relaxed volume is 1.4% larger.", "The measured enthalpy of formation is −0.093 eV per atom, taken here to be of the form with space group Pm-3m (quoted by Nepal et al., arXiv:2007.11150, 2020).", "A measured enthalpy of formation is usually for about 298 K, and from the elements in their standard states. It includes zero-point motion and the heat that the compound and its elements take up from 0 K, which a calculated formation energy leaves out.", "Measured: band gap 0 eV (metallic, no gap).", "Measured: formation enthalpy -18 kJ/mol, or -0.093 eV/atom.", "Measured: formation enthalpy -10.9 kJ/mol (298 K).", "Measured: volume 18.46 Å³/atom (diffraction)."], "structure": {"cell": {"a": 3.345}, "sites": [["Ag", "1a", 0, 0, 0], ["Cd", "1b", 0.5, 0.5, 0.5]], "relaxed_in": "r²SCAN", "before_relaxation": {"source": "a measured one from the Crystallography Open Database", "space_group": "Pm-3m", "cell": {"a": 3.33}, "sites": [["Ag", "1a", 0, 0, 0], ["Cd", "1b", 0.5, 0.5, 0.5]]}}, "notes_on_the_results": {"notes": ["Another structure of this formula, one built by analogy in space group P31m, lies 3 meV per atom below the crystal, which counts as a tie, and has nearly the same volume.", "The relaxed crystal is itself among the listed phases, one from the Materials Project, and the Materials Project or the COD lists a sample in its space group.", "No lower state came from starting with parallel spins."]}, "run_times": {"relaxation_and_ground_state": ["r²SCAN single point, 4 runs (2 atoms): from 2 s (256 k-points, spin-polarised) to 7 s (1,458 k-points, light settings) on 4 vCPUs, summing to 18 s.", "r²SCAN relaxation, 2 runs (2 atoms, 4 steps): 3 s (2,916 k-points) and 8 s (5,488 k-points) on 4 vCPUs.", "r²SCAN single point with band energies (2 atoms, 1,372 k-points, bands at 204 k-points): 4 s on 4 vCPUs (Intel Xeon 6975P-C).", "Together these used 2.2 vCPU-minutes."]}}